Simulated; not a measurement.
{"material": "amorphous Al₆₂Ti₃₈ oxide", "family": "amorphous high-κ oxides", "design": {"base": "Al", "second": "Ti", "second_percent": 38, "third": null, "third_percent": 0, "fourth": null, "fourth_percent": 0, "nitrogen": 0}, "nominal_atomic_percent": {"Al": 23.05, "O": 62.83, "Ti": 14.13}, "method": "One cell of this glass, which learned potentials quenched from the melt and DFT then relaxed. One cell's values scatter about the glass's. Springs kept the hot anions from pairing. So fast a quench leaves more disorder than a real glass has, and the composition may really crystallise or unmix. VASP then calculated the cells in r²SCAN+rVV10 at one k-point, without spin. A learned potential proposes how the ions follow a strain or a field, and directions in which it slides are pinned. That can leave one cell's modulus a fifth too high. The moduli are Voigt's averages, an upper bound. Neighbours are counted within 1.32 times the cation's usual distance to its three nearest anions, and their means are over the cations. The mean bond length averages each kind of bond's median. The formation energy is from the elements' crystals and molecules, with no correction. The electrons' responses are plain r²SCAN's. The spectrum is of independent electrons on a finer mesh, with the empty bands raised by HSE06's shift. Tauc's line is fitted where α is 30,000 to 200,000 per cm, and no gap is given where it ends well below the cells' lowest transitions. The index is at 633 nm, from ε∞ in a finite field, with that spectrum's dispersion.", "check_against_measurements": {"summary": "Against measurements on dense films and bulk glasses of oxides and oxynitrides, this method's mean error, and its root-mean-square error in a change, were: density 1% low and 5% (45 cases); Young's modulus 18% low and 21% (29 cases); index 1% high and 3% (34 cases); dielectric constant κ 3% low and 37% (76 cases); Tauc gap 13% low and 23% (31 cases, and 1 with no value). Over amorphous materials of all sorts, they were 1% high and 2% for 50 bond lengths, and 1% high and 13% for 53 coordination numbers. No formation energy or thermal conductivity was compared.", "properties": {"density": {"bar": "met", "least_change_taken_as_resolved": "12%"}, "Young's modulus": {"bar": "missed, with an error in a change of 21% (23% among films), against a bar of 11% and 64% for predicting no change", "least_change_taken_as_resolved": "26%"}, "refractive index": {"bar": "missed, with an error in a change of 4.1% among films, against a bar of 3.5% and 19% for predicting no change", "least_change_taken_as_resolved": "7%"}, "dielectric constant κ": {"bar": "missed, with an error in a change of 37% (45% among films), against a bar of 15% and 90% for predicting no change", "least_change_taken_as_resolved": "57%"}, "Tauc gap": {"bar": "missed, with an error in a change of 23%, against a bar of 9% and 39% for predicting no change", "least_change_taken_as_resolved": "26%"}, "mean bond length": {"bar": "missed, with an error in a change of 2.7% among films, against a bar of 2% and 22% for predicting no change", "least_change_taken_as_resolved": "4%"}, "mean coordination number": {"bar": "missed, with an error in a change of 13% (15% among films), against a bar of 10% and 69% for predicting no change", "least_change_taken_as_resolved": "17%"}}}, "atoms_in_the_cell": {"Al": 22, "O": 61, "Ti": 14}, "density_g_per_cm3": 3.419, "youngs_modulus_gpa": 137.852, "mean_coordination": 5.0, "mean_bond_length_angstrom": 1.873, "formation_energy_ev_per_atom": -3.247, "static_dielectric_constant": 14.056, "refractive_index": 1.958, "tauc_gap_ev": 4.266, "bulk_modulus_gpa": 102.176, "shear_modulus_gpa": 54.054, "electronic_dielectric_constant": 3.69, "hse06_gap_between_levels_at_gamma_ev": 4.063, "failures": [], "structure_from_the_learned_potential": {"cubic_cell_side_angstrom": 10.283, "positions_angstrom": {"Al": [[2.371, 2.607, 6.04], [8.326, 5.975, 4.206], [6.723, 8.283, 4.182], [0.721, 6.133, 2.416], [4.373, 8.878, 6.464], [4.904, 9.646, 1.507], [10.08, 1.595, 1.322], [1.691, 3.482, 1.882], [2.754, 5.819, 0.165], [10.067, 6.54, 9.791], [7.288, 2.433, 9.85], [9.656, 9.671, 9.666], [2.923, 1.291, 2.957], [9.785, 1.208, 7.107], [2.804, 3.246, 9.118], [4.001, 8.508, 8.995], [8.768, 4.263, 1.987], [6.331, 9.873, 9.034], [0.474, 9.264, 2.409], [9.201, 9.301, 5.215], [6.457, 3.897, 4.525], [1.158, 8.629, 7.689]], "O": [[3.442, 3.098, 2.676], [4.84, 9.67, 10.071], [6.428, 2.131, 1.103], [6.887, 7.061, 2.885], [9.179, 8.438, 1.929], [9.223, 2.771, 7.696], [8.075, 4.111, 0.32], [3.373, 3.984, 5.335], [5.24, 4.879, 3.511], [3.467, 6.09, 2.018], [0.93, 1.45, 6.092], [1.393, 1.785, 2.175], [9.906, 5.176, 8.693], [4.949, 4.771, 7.104], [4.37, 0.932, 2.032], [6.367, 2.846, 6.152], [8.43, 6.607, 0.135], [1.399, 6.724, 7.106], [8.957, 1.736, 10.094], [6.533, 1.299, 8.591], [9.574, 5.529, 5.393], [1.253, 7.693, 2.932], [7.838, 4.225, 3.473], [6.473, 3.774, 8.905], [0.098, 0.042, 8.243], [4.558, 8.331, 2.648], [1.017, 6.089, 0.664], [6.881, 5.508, 5.382], [2.825, 1.425, 4.718], [5.202, 0.263, 6.149], [3.464, 2.563, 7.502], [0.167, 8.089, 9.129], [0.474, 9.043, 6.083], [5.6, 7.912, 5.444], [7.889, 9.273, 9.751], [2.871, 9.179, 7.795], [1.516, 4.731, 3.119], [2.867, 5.021, 8.699], [10.24, 3.49, 1.278], [3.296, 7.368, 9.998], [6.668, 9.669, 1.708], [1.432, 4.096, 6.637], [6.285, 2.124, 3.926], [8.45, 0.385, 6.175], [5.508, 8.726, 7.953], [6.957, 6.271, 8.186], [3.038, 9.002, 5.194], [7.03, 10.037, 4.132], [4.033, 7.016, 7.059], [2.199, 9.852, 3.051], [10.196, 10.032, 3.932], [6.053, 6.995, 0.482], [9.332, 5.84, 2.633], [8.345, 7.831, 4.813], [8.725, 1.554, 2.487], [3.073, 6.449, 4.63], [0.23, 10.189, 0.872], [4.306, 2.47, 9.766], [1.179, 2.612, 9.244], [5.49, 4.669, 0.896], [2.725, 4.018, 0.552]], "Ti": [[5.363, 2.909, 7.72], [3.359, 4.819, 3.774], [9.853, 3.31, 9.285], [4.675, 2.907, 1.157], [5.903, 6.359, 6.715], [5.291, 6.18, 2.039], [6.631, 1.004, 5.554], [3.016, 7.996, 3.62], [6.902, 5.521, 9.841], [7.687, 8.08, 1.152], [3.077, 5.477, 6.912], [1.555, 10.25, 4.969], [7.064, 1.065, 2.6], [0.191, 5.351, 6.851]]}}, "structure_relaxed_by_dft": {"cubic_cell_side_angstrom": 10.285, "positions_angstrom": {"Al": [[2.384, 2.61, 6.028], [8.312, 5.976, 4.214], [6.721, 8.293, 4.19], [0.716, 6.131, 2.429], [4.368, 8.875, 6.473], [4.904, 9.648, 1.51], [10.075, 1.597, 1.322], [1.686, 3.482, 1.886], [2.746, 5.812, 0.169], [10.066, 6.526, 9.8], [7.295, 2.427, 9.859], [9.656, 9.662, 9.675], [2.926, 1.29, 2.945], [9.789, 1.197, 7.107], [2.805, 3.236, 9.129], [3.981, 8.532, 9.019], [8.771, 4.262, 2.007], [6.334, 9.859, 9.037], [0.483, 9.266, 2.4], [9.208, 9.304, 5.209], [6.442, 3.898, 4.529], [1.146, 8.626, 7.697]], "O": [[3.441, 3.103, 2.68], [4.84, 9.687, 10.077], [6.417, 2.147, 1.108], [6.885, 7.073, 2.888], [9.195, 8.445, 1.911], [9.224, 2.762, 7.686], [8.074, 4.103, 0.341], [3.426, 3.983, 5.339], [5.247, 4.883, 3.483], [3.466, 6.072, 1.995], [0.952, 1.444, 6.119], [1.403, 1.779, 2.154], [9.925, 5.167, 8.694], [4.957, 4.767, 7.168], [4.377, 0.934, 2.033], [6.368, 2.853, 6.16], [8.432, 6.597, 0.145], [1.39, 6.743, 7.119], [8.963, 1.736, 10.095], [6.541, 1.287, 8.613], [9.547, 5.558, 5.417], [1.259, 7.693, 2.922], [7.837, 4.219, 3.49], [6.522, 3.769, 8.89], [0.085, 0.02, 8.241], [4.555, 8.313, 2.627], [1.01, 6.071, 0.677], [6.856, 5.51, 5.387], [2.814, 1.435, 4.701], [5.199, 0.267, 6.174], [3.45, 2.575, 7.503], [0.166, 8.08, 9.148], [0.48, 9.042, 6.075], [5.6, 7.926, 5.451], [7.891, 9.262, 9.751], [2.867, 9.167, 7.791], [1.523, 4.732, 3.126], [2.838, 5.014, 8.71], [10.237, 3.489, 1.299], [3.295, 7.356, 9.993], [6.666, 9.672, 1.704], [1.442, 4.115, 6.581], [6.264, 2.129, 3.934], [8.46, 0.39, 6.158], [5.488, 8.705, 7.97], [6.959, 6.275, 8.193], [3.062, 9.03, 5.182], [7.001, 10.047, 4.133], [4.025, 6.99, 7.013], [2.207, 9.851, 3.037], [10.21, 10.036, 3.929], [6.052, 7.007, 0.475], [9.33, 5.844, 2.654], [8.341, 7.841, 4.807], [8.71, 1.548, 2.48], [3.06, 6.454, 4.611], [0.237, 10.194, 0.866], [4.348, 2.52, 9.742], [1.179, 2.599, 9.25], [5.492, 4.68, 0.866], [2.732, 4.0, 0.559]], "Ti": [[5.369, 2.912, 7.742], [3.369, 4.825, 3.768], [9.859, 3.304, 9.263], [4.681, 2.941, 1.161], [5.902, 6.37, 6.729], [5.289, 6.209, 2.026], [6.623, 1.013, 5.562], [3.011, 8.008, 3.62], [6.912, 5.504, 9.845], [7.689, 8.074, 1.151], [3.098, 5.436, 6.916], [1.557, 10.256, 4.977], [7.045, 1.065, 2.602], [0.205, 5.375, 6.849]]}}, "run_times": ["melt and quench on the learned potential PET-MAD-S 1.6, 6 runs (97 to 102 atoms): 4,388 to 8,433 s each on 4 vCPUs (AMD EPYC).", "r²SCAN+rVV10 relaxation in VASP, 6 runs (97 to 102 atoms): 539 to 3,063 s each on 16 vCPUs (AMD EPYC, Intel Xeon).", "r²SCAN response to a field in VASP, 4 runs (97 to 102 atoms): 695 to 1,581 s each on 16 vCPUs (AMD EPYC, Intel Xeon).", "r²SCAN+rVV10 force constants in VASP, 4 runs (97 to 102 atoms): 549 to 1,720 s each on 16 vCPUs (AMD EPYC, Intel Xeon).", "r²SCAN+rVV10 elastic constants in VASP, 6 runs (97 to 102 atoms): 655 to 1,720 s each on 16 vCPUs (AMD EPYC, Intel Xeon).", "HSE06 levels in VASP, 4 runs (97 to 102 atoms): 149 to 218 s each on 16 vCPUs (AMD EPYC, Intel Xeon).", "r²SCAN optical spectrum in VASP, 4 runs (97 to 102 atoms): 309 to 739 s each on 16 vCPUs (AMD EPYC, Intel Xeon)."]}